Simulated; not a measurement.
{"material": "amorphous Be₀.₉Si₀.₁O₁.₁ on Si", "family": "amorphous insulators on silicon, germanium and other cubic channels", "design": {"channel": "Si", "host": "Be", "guest": "Si", "share": 0.1, "nitrogen": 0}, "what": "one periodic stack of amorphous Be₀.₉Si₀.₁O₁.₁ and Si(001), with two interfaces", "formula": "Be68O100Si96", "method": "A stack is periodic, with two abrupt interfaces on Si(001), and has no native oxide, interlayer, hydrogen or fixed charge. The insulator has just enough extra anions to take the electrons of the faces' cut bonds. The insulator was melted and quenched between the faces by the learned potential PET-MAD, with every mass set to 25 u, under restraints that keep the channel whole, its back bonds free of anions, the anions apart and the film unpolarised. Then r²SCAN relaxed it for up to about eight steps at one k-point, with the channel's inner planes held, and lined up the two sides by the potentials at their atoms. The insulator's edges are medians over 6 cells of the glass alone, which PET-MAD quenched and r²SCAN relaxed. They are from PBE0 with 1/ε∞ of exact exchange, in one snapshot of PET-MAD's zero-point and 300 K vibrations. The channel's edges are HSE06's at r²SCAN's lattice, with the valence edge raised as spin–orbit coupling raises r²SCAN's. The code is our DFT code, but for the channel's lattice and spin–orbit shift and the glass's ε∞, which are VASP's.", "check_against_measurements": {"summary": "This method failed its check, against internal photoemission from one group on 12 channels and photoemission from seven groups on silicon. Between channels, a change in the insulator's conduction edge over the channel's valence edge was 0.68 eV off (root mean square), where 0.5 was allowed and predicting no change gives 0.70. A change of insulator was 0.69 eV off for electrons, against 0.64, and 0.87 for holes, against 0.92. Without silica, both were about twice as far off as predicting no change. Against internal photoemission, the conduction edges of insulators other than silica lay 0.5 eV too low on silicon, on average, and 0.5 eV too high on germanium. Barriers for holes were 0.7 eV too high on average, and Al₂O₃'s and HfO₂'s on silicon 0.9 to 2.3 eV too high. Nine of the alloy channels weren't compared, SiGe among them. The channel's gap, which the barrier for electrons subtracts, is unchecked, as are the density, the permittivity and the bonds.", "properties": {}}, "caveats": ["The potential feels no long-range field, and it sets where the ions near the interface end up, and so the interface's dipole. Melting eight pairs again in r²SCAN moved their mean barriers by up to 0.7 eV, and the standard errors leave that out.", "A stack has a gap if r²SCAN gives it over 0.3 eV at its one k-point. The others are averaged in, and the mean is unsound if they are the majority.", "By our own rule, a cell is partly crystallised if its cations' strongest Bragg peak is over half a perfect crystal's. Glassy ones have 0.15 to 0.4 of it, and some lie between.", "The hybrid's gaps of these glasses can miss those of real films by about 2 eV either way. Silica's is 9.9 eV against a measured 8.9 (Afanas'ev and Stesmans, 2000)."], "this_stack": {"electron_barrier_ev": 2.962, "hole_barrier_ev": 4.404, "r2scan_gap_at_one_k_point_ev": 1.303}, "mean_of_all_stacks": {"electron_barrier_ev": 2.328, "hole_barrier_ev": 5.038, "percent_with_a_gap": 100.0}, "partly_crystallised": false, "strongest_bragg_peak_of_the_cations": 0.185, "mean_atom_of_the_channel_faces": {"bonds_to_insulator_anions": 2.0, "bonds_to_insulator_cations": 0.0, "bonds_along_the_face": 0.0, "share_with_under_four_bonds": 0.0}, "largest_force_left_ev_angstrom": 0.048, "quench_ps": 14.4, "structure_from_learned_potential": {"lattice_angstrom": [[10.88, 0.0, 0.0], [0.0, 10.88, 0.0], [0.0, 0.0, 29.825]], "sites_fractional": [["Si", 0.0325, 0.0131, 0.4598], ["Si", 0.235, 0.2266, 0.4566], ["Si", 0.9657, 0.4826, 0.4563], ["Si", 0.278, 0.7664, 0.4559], ["Si", 0.4871, 0.9785, 0.4556], ["Si", 0.7599, 0.2642, 0.4551], ["Si", 0.515, 0.518, 0.4554], ["Si", 0.7256, 0.723, 0.4543], ["Si", 0.1184, 0.3712, 0.4145], ["Si", 0.376, 0.1214, 0.4109], ["Si", 0.1271, 0.8692, 0.4124], ["Si", 0.3758, 0.6234, 0.4092], ["Si", 0.6214, 0.3739, 0.4103], ["Si", 0.8826, 0.1235, 0.4143], ["Si", 0.6272, 0.8725, 0.4101], ["Si", 0.8648, 0.6172, 0.4081], ["Si", 0.0008, 0.2481, 0.3657], ["Si", 0.2488, 0.9969, 0.3652], ["Si", 0.9977, 0.7469, 0.3665], ["Si", 0.245, 0.4968, 0.3668], ["Si", 0.4978, 0.2481, 0.3654], ["Si", 0.7534, 0.0019, 0.3668], ["Si", 0.5, 0.7505, 0.364], ["Si", 0.744, 0.4951, 0.3629], ["Si", 0.125, 0.125, 0.3192], ["Si", 0.375, 0.375, 0.3192], ["Si", 0.125, 0.625, 0.3192], ["Si", 0.375, 0.875, 0.3192], ["Si", 0.625, 0.125, 0.3192], ["Si", 0.875, 0.375, 0.3192], ["Si", 0.625, 0.625, 0.3192], ["Si", 0.875, 0.875, 0.3192], ["Si", 0.0, 0.0, 0.2736], ["Si", 0.25, 0.25, 0.2736], ["Si", 0.0, 0.5, 0.2736], ["Si", 0.25, 0.75, 0.2736], ["Si", 0.5, 0.0, 0.2736], ["Si", 0.75, 0.25, 0.2736], ["Si", 0.5, 0.5, 0.2736], ["Si", 0.75, 0.75, 0.2736], ["Si", 0.125, 0.375, 0.228], ["Si", 0.375, 0.125, 0.228], ["Si", 0.125, 0.875, 0.228], ["Si", 0.375, 0.625, 0.228], ["Si", 0.625, 0.375, 0.228], ["Si", 0.875, 0.125, 0.228], ["Si", 0.625, 0.875, 0.228], ["Si", 0.875, 0.625, 0.228], ["Si", 0.0, 0.25, 0.1824], ["Si", 0.25, 0.0, 0.1824], ["Si", 0.0, 0.75, 0.1824], ["Si", 0.25, 0.5, 0.1824], ["Si", 0.5, 0.25, 0.1824], ["Si", 0.75, 0.0, 0.1824], ["Si", 0.5, 0.75, 0.1824], ["Si", 0.75, 0.5, 0.1824], ["Si", 0.125, 0.125, 0.1368], ["Si", 0.375, 0.375, 0.1368], ["Si", 0.125, 0.625, 0.1368], ["Si", 0.375, 0.875, 0.1368], ["Si", 0.625, 0.125, 0.1368], ["Si", 0.875, 0.375, 0.1368], ["Si", 0.625, 0.625, 0.1368], ["Si", 0.875, 0.875, 0.1368], ["Si", 0.005, 0.9997, 0.0917], ["Si", 0.2522, 0.2461, 0.0894], ["Si", 0.0025, 0.5011, 0.0889], ["Si", 0.252, 0.7444, 0.0898], ["Si", 0.5008, 0.0018, 0.0891], ["Si", 0.7502, 0.2463, 0.0916], ["Si", 0.5002, 0.5028, 0.0902], ["Si", 0.7453, 0.7493, 0.0909], ["Si", 0.1355, 0.376, 0.0425], ["Si", 0.3745, 0.1215, 0.0411], ["Si", 0.1303, 0.8757, 0.0459], ["Si", 0.3781, 0.623, 0.0404], ["Si", 0.6213, 0.3695, 0.0473], ["Si", 0.8815, 0.1246, 0.0463], ["Si", 0.6215, 0.8705, 0.0429], ["Si", 0.8641, 0.6228, 0.0448], ["Si", 0.9904, 0.2678, 0.0004], ["Si", 0.2727, 0.9709, 0.9947], ["Si", 0.9759, 0.7723, 0.0061], ["Si", 0.2791, 0.4758, 0.9923], ["Si", 0.4863, 0.2668, 0.9975], ["Si", 0.7749, 0.9769, 0.0039], ["Si", 0.4846, 0.7636, 0.9925], ["Si", 0.7672, 0.4633, 0.001], ["Be", 0.7494, 0.537, 0.5949], ["O", 0.8186, 0.2804, 0.8007], ["O", 0.3047, 0.2701, 0.5032], ["O", 0.1904, 0.1909, 0.7262], ["Be", 0.55, 0.202, 0.8642], ["Be", 0.9351, 0.2481, 0.9131], ["O", 0.3549, 0.3202, 0.786], ["Be", 0.531, 0.4457, 0.8788], ["Be", 0.8617, 0.1422, 0.7867], ["O", 0.1785, 0.2453, 0.5783], ["O", 0.6977, 0.9322, 0.649], ["O", 0.8092, 0.9101, 0.8784], ["Be", 0.5225, 0.7063, 0.8886], ["O", 0.8304, 0.6699, 0.7049], ["Be", 0.2417, 0.2116, 0.7757], ["O", 0.2006, 0.0287, 0.9542], ["Be", 0.5928, 0.1154, 0.6095], ["O", 0.9988, 0.9439, 0.5069], ["O", 0.1637, 0.1223, 0.8725], ["Be", 0.7245, 0.3659, 0.9072], ["O", 0.005, 0.5599, 0.8986], ["O", 0.6427, 0.8178, 0.5719], ["O", 0.0531, 0.7132, 0.7365], ["O", 0.8918, 0.9002, 0.73], ["Be", 0.0597, 0.443, 0.8626], ["Be", 0.5559, 0.925, 0.6511], ["O", 0.5997, 0.3277, 0.8852], ["Be", 0.8617, 0.9547, 0.9286], ["O", 0.7002, 0.1911, 0.4962], ["Be", 0.0569, 0.1876, 0.8399], ["Be", 0.5093, 0.5031, 0.5548], ["O", 0.4053, 0.5449, 0.655], ["Be", 0.7432, 0.0622, 0.6617], ["O", 0.8035, 0.4873, 0.6404], ["Be", 0.9184, 0.0057, 0.8635], ["Be", 0.2158, 0.23, 0.6285], ["O", 0.3775, 0.866, 0.9788], ["O", 0.4347, 0.8882, 0.7699], ["Be", 0.8337, 0.1545, 0.5934], ["Be", 0.3234, 0.7175, 0.552], ["Be", 0.0681, 0.2076, 0.751], ["Be", 0.1114, 0.4152, 0.6605], ["O", 0.3384, 0.0751, 0.5591], ["Si", 0.2958, 0.077, 0.853], ["O", 0.8553, 0.1361, 0.6473], ["O", 0.1117, 0.9226, 0.5877], ["Be", 0.929, 0.2116, 0.6828], ["O", 0.7962, 0.2479, 0.922], ["O", 0.6303, 0.5781, 0.7058], ["O", 0.6319, 0.1529, 0.6653], ["O", 0.7816, 0.7774, 0.4987], ["Be", 0.1494, 0.9766, 0.6373], ["Be", 0.1587, 0.7847, 0.6091], ["Be", 0.1188, 0.5125, 0.8037], ["Be", 0.485, 0.5639, 0.6964], ["O", 0.5819, 0.3302, 0.7315], ["O", 0.6527, 0.4718, 0.7954], ["Be", 0.333, 0.4539, 0.7639], ["Be", 0.767, 0.562, 0.6815], ["Be", 0.1566, 0.5825, 0.5106], ["Be", 0.3553, 0.0505, 0.6096], ["O", 0.6242, 0.0734, 0.863], ["O", 0.0276, 0.5736, 0.4917], ["O", 0.7094, 0.0625, 0.5767], ["Be", 0.3177, 0.5472, 0.8645], ["O", 0.1348, 0.1204, 0.474], ["O", 0.249, 0.096, 0.6407], ["Be", 0.6878, 0.33, 0.7982], ["O", 0.8804, 0.8758, 0.9814], ["O", 0.4591, 0.3046, 0.6562], ["O", 0.2181, 0.5407, 0.9455], ["Be", 0.4868, 0.2523, 0.7696], ["O", 0.1459, 0.5597, 0.6753], ["Be", 0.6981, 0.1619, 0.942], ["O", 0.9886, 0.4771, 0.8162], ["O", 0.6666, 0.8205, 0.7451], ["Be", 0.102, 0.0865, 0.9235], ["O", 0.4015, 0.4383, 0.8621], ["Be", 0.6432, 0.0995, 0.5291], ["O", 0.9944, 0.3072, 0.87], ["Be", 0.2779, 0.1914, 0.5455], ["O", 0.9872, 0.3368, 0.6703], ["Be", 0.419, 0.9723, 0.5404], ["Be", 0.7043, 0.6995, 0.7238], ["O", 0.5818, 0.2273, 0.8073], ["O", 0.5473, 0.6967, 0.9487], ["O", 0.5962, 0.5746, 0.8796], ["O", 0.1139, 0.2491, 0.7971], ["O", 0.4413, 0.5176, 0.7425], ["O", 0.9446, 0.1484, 0.7327], ["Be", 0.4782, 0.3193, 0.6039], ["Be", 0.3677, 0.5882, 0.6072], ["O", 0.8895, 0.3789, 0.9926], ["O", 0.0338, 0.2212, 0.9509], ["Si", 0.8627, 0.5888, 0.8807], ["O", 0.3792, 0.6846, 0.8742], ["Be", 0.9289, 0.4224, 0.6344], ["Be", 0.7679, 0.924, 0.7544], ["O", 0.3238, 0.9355, 0.8699], ["O", 0.9612, 0.1041, 0.5689], ["O", 0.2914, 0.9776, 0.7162], ["Be", 0.973, 0.0076, 0.7145], ["O", 0.7916, 0.6754, 0.9176], ["O", 0.4584, 0.4699, 0.5027], ["Be", 0.0506, 0.2101, 0.5587], ["O", 0.6096, 0.8129, 0.8731], ["Be", 0.7254, 0.9194, 0.5954], ["Be", 0.3704, 0.3173, 0.8402], ["Be", 0.3374, 0.4089, 0.5279], ["Be", 0.3757, 0.0235, 0.7569], ["O", 0.2455, 0.8542, 0.6455], ["O", 0.459, 0.636, 0.5688], ["O", 0.0172, 0.3251, 0.5338], ["Be", 0.5826, 0.4752, 0.7496], ["O", 0.6433, 0.4668, 0.5707], ["O", 0.53, 0.0178, 0.5076], ["O", 0.2028, 0.5243, 0.76], ["O", 0.4624, 0.1426, 0.7324], ["O", 0.9751, 0.0233, 0.9107], ["Be", 0.5147, 0.7692, 0.5666], ["O", 0.0448, 0.698, 0.9669], ["Be", 0.661, 0.9433, 0.8748], ["O", 0.4772, 0.8432, 0.6855], ["Be", 0.6613, 0.607, 0.9304], ["Be", 0.3565, 0.4094, 0.6566], ["O", 0.8009, 0.4542, 0.8696], ["O", 0.2426, 0.6616, 0.5949], ["Be", 0.9295, 0.7613, 0.7221], ["O", 0.8014, 0.6647, 0.8381], ["O", 0.703, 0.4785, 0.9515], ["Be", 0.3231, 0.8008, 0.7739], ["Si", 0.1158, 0.638, 0.926], ["Si", 0.3245, 0.8522, 0.6904], ["O", 0.075, 0.0085, 0.6798], ["O", 0.8736, 0.8733, 0.581], ["O", 0.1643, 0.7507, 0.8957], ["Be", 0.7521, 0.7515, 0.5477], ["O", 0.8512, 0.3801, 0.4793], ["O", 0.2441, 0.7006, 0.5046], ["Si", 0.1641, 0.6308, 0.7226], ["Si", 0.2775, 0.7936, 0.8628], ["Be", 0.1123, 0.5963, 0.6223], ["O", 0.2334, 0.348, 0.6544], ["O", 0.7449, 0.0271, 0.953], ["Be", 0.6564, 0.1028, 0.8134], ["Be", 0.5344, 0.8522, 0.7375], ["O", 0.743, 0.0463, 0.7788], ["O", 0.5744, 0.1975, 0.9629], ["O", 0.054, 0.4657, 0.6074], ["Si", 0.9863, 0.9573, 0.5612], ["O", 0.9499, 0.0894, 0.8251], ["O", 0.2404, 0.773, 0.8114], ["O", 0.3976, 0.8419, 0.5557], ["O", 0.4874, 0.0162, 0.6207], ["Si", 0.5354, 0.2283, 0.6953], ["O", 0.6179, 0.6225, 0.4681], ["O", 0.2108, 0.4724, 0.5332], ["O", 0.3958, 0.189, 0.8644], ["O", 0.2997, 0.0827, 0.7975], ["Be", 0.6936, 0.5494, 0.8366], ["Be", 0.8819, 0.3359, 0.5313], ["Be", 0.1995, 0.0787, 0.6959], ["O", 0.5685, 0.2353, 0.581], ["Be", 0.7502, 0.7717, 0.874], ["Be", 0.114, 0.4017, 0.5625], ["O", 0.8099, 0.2921, 0.5726], ["O", 0.2881, 0.733, 0.7235], ["O", 0.1883, 0.5083, 0.8496], ["O", 0.3761, 0.8783, 0.4664], ["Be", 0.9117, 0.7337, 0.5974], ["O", 0.0344, 0.7149, 0.6183], ["Be", 0.8997, 0.3679, 0.8305], ["O", 0.8142, 0.6497, 0.5769], ["O", 0.3854, 0.373, 0.9776], ["O", 0.4007, 0.4124, 0.5789], ["Be", 0.6745, 0.3295, 0.5726]]}, "structure_after_r2scan": {"lattice_angstrom": [[10.88, 0.0, 0.0], [0.0, 10.88, 0.0], [0.0, 0.0, 29.825]], "sites_fractional": [["Si", 0.0335, 0.019, 0.4598], ["Si", 0.2345, 0.2305, 0.4568], ["Si", 0.9656, 0.4858, 0.4563], ["Si", 0.2783, 0.7726, 0.4563], ["Si", 0.4866, 0.9815, 0.4547], ["Si", 0.7613, 0.2671, 0.4547], ["Si", 0.5155, 0.5223, 0.4554], ["Si", 0.7241, 0.7263, 0.4546], ["Si", 0.1185, 0.3744, 0.4148], ["Si", 0.3757, 0.1254, 0.4111], ["Si", 0.1264, 0.8728, 0.413], ["Si", 0.3752, 0.6271, 0.4099], ["Si", 0.6208, 0.3761, 0.4109], ["Si", 0.8832, 0.126, 0.4144], ["Si", 0.6267, 0.8742, 0.4101], ["Si", 0.8644, 0.6207, 0.4088], ["Si", 0.0019, 0.2496, 0.3655], ["Si", 0.2498, 0.9982, 0.3652], ["Si", 0.9983, 0.7483, 0.3664], ["Si", 0.246, 0.4985, 0.3667], ["Si", 0.4989, 0.2497, 0.365], ["Si", 0.7539, 0.0028, 0.3665], ["Si", 0.5003, 0.7513, 0.3639], ["Si", 0.7451, 0.4966, 0.3631], ["Si", 0.125, 0.125, 0.3192], ["Si", 0.375, 0.375, 0.3192], ["Si", 0.125, 0.625, 0.3192], ["Si", 0.375, 0.875, 0.3192], ["Si", 0.625, 0.125, 0.3192], ["Si", 0.875, 0.375, 0.3192], ["Si", 0.625, 0.625, 0.3192], ["Si", 0.875, 0.875, 0.3192], ["Si", 0.0, 0.0, 0.2736], ["Si", 0.25, 0.25, 0.2736], ["Si", 0.0, 0.5, 0.2736], ["Si", 0.25, 0.75, 0.2736], ["Si", 0.5, 0.0, 0.2736], ["Si", 0.75, 0.25, 0.2736], ["Si", 0.5, 0.5, 0.2736], ["Si", 0.75, 0.75, 0.2736], ["Si", 0.125, 0.375, 0.228], ["Si", 0.375, 0.125, 0.228], ["Si", 0.125, 0.875, 0.228], ["Si", 0.375, 0.625, 0.228], ["Si", 0.625, 0.375, 0.228], ["Si", 0.875, 0.125, 0.228], ["Si", 0.625, 0.875, 0.228], ["Si", 0.875, 0.625, 0.228], ["Si", 0.0, 0.25, 0.1824], ["Si", 0.25, 0.0, 0.1824], ["Si", 0.0, 0.75, 0.1824], ["Si", 0.25, 0.5, 0.1824], ["Si", 0.5, 0.25, 0.1824], ["Si", 0.75, 0.0, 0.1824], ["Si", 0.5, 0.75, 0.1824], ["Si", 0.75, 0.5, 0.1824], ["Si", 0.125, 0.125, 0.1368], ["Si", 0.375, 0.375, 0.1368], ["Si", 0.125, 0.625, 0.1368], ["Si", 0.375, 0.875, 0.1368], ["Si", 0.625, 0.125, 0.1368], ["Si", 0.875, 0.375, 0.1368], ["Si", 0.625, 0.625, 0.1368], ["Si", 0.875, 0.875, 0.1368], ["Si", 0.0048, 0.9999, 0.092], ["Si", 0.2527, 0.2462, 0.0897], ["Si", 0.0022, 0.5014, 0.0892], ["Si", 0.2516, 0.745, 0.0901], ["Si", 0.5005, 0.002, 0.0895], ["Si", 0.7502, 0.2467, 0.092], ["Si", 0.5002, 0.5027, 0.0907], ["Si", 0.7453, 0.7498, 0.0912], ["Si", 0.1349, 0.3765, 0.0431], ["Si", 0.3749, 0.1219, 0.0415], ["Si", 0.1304, 0.8768, 0.0464], ["Si", 0.378, 0.6235, 0.0412], ["Si", 0.6219, 0.3706, 0.0479], ["Si", 0.8813, 0.1256, 0.0466], ["Si", 0.6212, 0.8711, 0.0432], ["Si", 0.8644, 0.6237, 0.0452], ["Si", 0.9899, 0.2685, 0.0012], ["Si", 0.2723, 0.9723, 0.9959], ["Si", 0.9766, 0.7733, 0.0072], ["Si", 0.2794, 0.4762, 0.994], ["Si", 0.4871, 0.2681, 0.9988], ["Si", 0.7752, 0.9777, 0.0047], ["Si", 0.4833, 0.7645, 0.9938], ["Si", 0.7677, 0.4646, 0.0019], ["Be", 0.7472, 0.546, 0.5939], ["O", 0.8167, 0.2851, 0.8021], ["O", 0.3049, 0.2758, 0.5034], ["O", 0.1896, 0.1953, 0.726], ["Be", 0.5489, 0.2057, 0.8645], ["Be", 0.9358, 0.254, 0.9138], ["O", 0.3524, 0.3252, 0.7855], ["Be", 0.5323, 0.4499, 0.8782], ["Be", 0.8599, 0.147, 0.7876], ["O", 0.1774, 0.244, 0.5775], ["O", 0.6952, 0.9407, 0.6496], ["O", 0.8091, 0.9139, 0.8786], ["Be", 0.5231, 0.7097, 0.8889], ["O", 0.8269, 0.6796, 0.7037], ["Be", 0.2402, 0.2163, 0.7754], ["O", 0.2021, 0.0309, 0.9548], ["Be", 0.5896, 0.1252, 0.6085], ["O", 0.9962, 0.9496, 0.5069], ["O", 0.1632, 0.1259, 0.8726], ["Be", 0.7245, 0.369, 0.9081], ["O", 0.0066, 0.5642, 0.899], ["O", 0.6403, 0.8251, 0.5732], ["O", 0.0495, 0.7177, 0.7367], ["O", 0.8908, 0.9074, 0.7298], ["Be", 0.061, 0.4475, 0.8623], ["Be", 0.5536, 0.9323, 0.6509], ["O", 0.6009, 0.3316, 0.8847], ["Be", 0.8619, 0.9581, 0.9288], ["O", 0.7066, 0.1963, 0.4977], ["Be", 0.0565, 0.1913, 0.8399], ["Be", 0.5099, 0.5124, 0.5532], ["O", 0.4001, 0.5464, 0.6562], ["Be", 0.7401, 0.071, 0.6618], ["O", 0.7983, 0.4956, 0.6398], ["Be", 0.92, 0.008, 0.8638], ["Be", 0.2126, 0.2328, 0.6275], ["O", 0.3764, 0.8667, 0.9799], ["O", 0.4317, 0.8923, 0.77], ["Be", 0.8319, 0.1627, 0.5935], ["Be", 0.3229, 0.7214, 0.553], ["Be", 0.0671, 0.2126, 0.7504], ["Be", 0.1047, 0.421, 0.6593], ["O", 0.3396, 0.078, 0.5578], ["Si", 0.2951, 0.0812, 0.853], ["O", 0.8532, 0.1431, 0.6473], ["O", 0.1098, 0.9289, 0.5873], ["Be", 0.9255, 0.2195, 0.6825], ["O", 0.7967, 0.2511, 0.9226], ["O", 0.627, 0.5867, 0.7058], ["O", 0.631, 0.1629, 0.6655], ["O", 0.7775, 0.7852, 0.4992], ["Be", 0.1476, 0.9822, 0.6366], ["Be", 0.1575, 0.7894, 0.6085], ["Be", 0.1182, 0.5177, 0.8035], ["Be", 0.4807, 0.57, 0.697], ["O", 0.574, 0.3371, 0.7312], ["O", 0.6517, 0.4762, 0.7962], ["Be", 0.3311, 0.4609, 0.7645], ["Be", 0.7632, 0.5708, 0.6808], ["Be", 0.1552, 0.5893, 0.5101], ["Be", 0.3545, 0.0542, 0.6084], ["O", 0.6214, 0.0761, 0.8621], ["O", 0.024, 0.5761, 0.4931], ["O", 0.7062, 0.0709, 0.5769], ["Be", 0.3193, 0.5521, 0.8636], ["O", 0.1357, 0.1249, 0.4765], ["O", 0.2491, 0.0999, 0.6404], ["Be", 0.6862, 0.3351, 0.8007], ["O", 0.8814, 0.8775, 0.9829], ["O", 0.4501, 0.3072, 0.6565], ["O", 0.2183, 0.5416, 0.9471], ["Be", 0.4845, 0.2581, 0.7691], ["O", 0.1409, 0.5644, 0.675], ["Be", 0.6996, 0.1654, 0.9436], ["O", 0.989, 0.4808, 0.8164], ["O", 0.6639, 0.8287, 0.7449], ["Be", 0.1029, 0.0884, 0.9242], ["O", 0.4035, 0.4432, 0.8608], ["Be", 0.6476, 0.0984, 0.5273], ["O", 0.9957, 0.3116, 0.8705], ["Be", 0.2749, 0.192, 0.5441], ["O", 0.9807, 0.3455, 0.6699], ["Be", 0.4166, 0.9737, 0.538], ["Be", 0.7008, 0.7088, 0.7226], ["O", 0.5794, 0.2328, 0.8071], ["O", 0.546, 0.6986, 0.9495], ["O", 0.5974, 0.5785, 0.8802], ["O", 0.1123, 0.2526, 0.7969], ["O", 0.4399, 0.5268, 0.7443], ["O", 0.943, 0.1554, 0.7324], ["Be", 0.4736, 0.3298, 0.6047], ["Be", 0.3665, 0.5787, 0.6055], ["O", 0.8899, 0.3804, 0.9929], ["O", 0.0335, 0.2229, 0.9514], ["Si", 0.8636, 0.5929, 0.8821], ["O", 0.3809, 0.689, 0.8733], ["Be", 0.9218, 0.4275, 0.6328], ["Be", 0.7662, 0.9309, 0.7537], ["O", 0.324, 0.9401, 0.8701], ["O", 0.9583, 0.1116, 0.5687], ["O", 0.2874, 0.9808, 0.7164], ["Be", 0.9703, 0.0152, 0.7134], ["O", 0.7919, 0.6792, 0.9191], ["O", 0.4567, 0.4747, 0.503], ["Be", 0.0502, 0.2152, 0.5573], ["O", 0.61, 0.8165, 0.874], ["Be", 0.7232, 0.9279, 0.5961], ["Be", 0.3697, 0.3216, 0.8396], ["Be", 0.335, 0.4146, 0.5274], ["Be", 0.373, 0.0276, 0.7567], ["O", 0.2425, 0.8585, 0.6451], ["O", 0.4584, 0.6423, 0.5691], ["O", 0.0147, 0.331, 0.5338], ["Be", 0.5801, 0.481, 0.7504], ["O", 0.643, 0.4758, 0.5691], ["O", 0.533, 0.0202, 0.5068], ["O", 0.2006, 0.53, 0.7596], ["O", 0.4606, 0.1462, 0.7326], ["O", 0.9774, 0.0226, 0.911], ["Be", 0.5125, 0.7757, 0.5677], ["O", 0.0454, 0.7014, 0.9672], ["Be", 0.6611, 0.947, 0.8744], ["O", 0.4744, 0.8498, 0.6854], ["Be", 0.6606, 0.6099, 0.9317], ["Be", 0.3486, 0.4124, 0.6582], ["O", 0.8023, 0.4583, 0.8708], ["O", 0.2399, 0.6631, 0.5949], ["Be", 0.9275, 0.7688, 0.7212], ["O", 0.8028, 0.6688, 0.8394], ["O", 0.7023, 0.4807, 0.9524], ["Be", 0.3195, 0.8054, 0.7737], ["Si", 0.1179, 0.6404, 0.9271], ["Si", 0.3214, 0.8566, 0.6899], ["O", 0.073, 0.015, 0.679], ["O", 0.8717, 0.883, 0.5819], ["O", 0.1682, 0.7526, 0.8969], ["Be", 0.7487, 0.7596, 0.5478], ["O", 0.8513, 0.384, 0.4791], ["O", 0.2433, 0.7066, 0.5051], ["Si", 0.1605, 0.6358, 0.722], ["Si", 0.2779, 0.7979, 0.8629], ["Be", 0.11, 0.6027, 0.6214], ["O", 0.2256, 0.3518, 0.6534], ["O", 0.7456, 0.0295, 0.9537], ["Be", 0.6521, 0.1071, 0.8126], ["Be", 0.531, 0.8587, 0.7372], ["O", 0.7413, 0.0524, 0.7786], ["O", 0.5742, 0.2013, 0.963], ["O", 0.0486, 0.4726, 0.6065], ["Si", 0.9844, 0.9651, 0.5608], ["O", 0.9488, 0.0935, 0.8257], ["O", 0.2376, 0.7789, 0.8118], ["O", 0.3948, 0.8473, 0.5576], ["O", 0.4863, 0.0258, 0.6215], ["Si", 0.5305, 0.2334, 0.6949], ["O", 0.618, 0.6252, 0.4701], ["O", 0.2086, 0.4783, 0.5329], ["O", 0.3947, 0.1938, 0.8646], ["O", 0.2981, 0.0875, 0.7975], ["Be", 0.695, 0.5547, 0.8371], ["Be", 0.8791, 0.3402, 0.531], ["Be", 0.1982, 0.0834, 0.6954], ["O", 0.5658, 0.2484, 0.5826], ["Be", 0.7504, 0.7754, 0.875], ["Be", 0.1069, 0.4135, 0.5609], ["O", 0.8094, 0.3018, 0.5739], ["O", 0.2845, 0.7377, 0.7232], ["O", 0.1895, 0.5126, 0.8491], ["O", 0.3748, 0.8849, 0.4691], ["Be", 0.9098, 0.7433, 0.5975], ["O", 0.0324, 0.722, 0.6184], ["Be", 0.9002, 0.3721, 0.8312], ["O", 0.8126, 0.6593, 0.5771], ["O", 0.3851, 0.3736, 0.9792], ["O", 0.3973, 0.4263, 0.5804], ["Be", 0.6728, 0.3381, 0.5722]]}, "definitions": "The barrier for holes is the channel's valence edge less the insulator's, and that for electrons is the insulator's conduction edge less the channel's. By our own rule, the glass's valence edge passes over one filled level for every 20 anions, which in oxides usually puts it 0.2 to 0.7 eV under the highest, and with nitrogen can put it further. Its conduction edge passes over up to as many empty levels that are spread over fewer than ten atoms.", "run_times": ["r²SCAN and HSE06 on the channel's crystal in our DFT code (8 atoms): 26 s on 16 vCPUs (Intel Xeon).", "melt, quench and vibrations of the glass with PET-MAD, 6 runs (145 atoms): 2,583 to 5,007 s each on 4 vCPUs (AMD EPYC).", "r²SCAN relaxation of the glass in our DFT code, 6 runs (145 atoms): 66 to 202 s each on 16 vCPUs (AMD EPYC).", "levels of the glass in our DFT code, once with HSE06 and twice with dielectric-dependent PBE0, 6 runs (145 atoms): 202 to 421 s each on 16 vCPUs (AMD EPYC, Intel Xeon).", "melt and quench of the insulator on the channel with PET-MAD, 10 runs (264 atoms): 854 to 2,635 s each on 16 vCPUs (AMD EPYC, Intel Xeon).", "r²SCAN relaxation of the stack in our DFT code, 10 runs (264 atoms): 91 to 209 s each on 16 vCPUs (AMD EPYC, Intel Xeon)."]}